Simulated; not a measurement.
{"formula": "CrAsTe", "space_group": "Pca2_1", "property": "orbital make-up of the electronic states", "method": {"name": "r²SCAN, with Löwdin's projections of the states", "program": "our DFT code", "known_error": "In our tests on 61 crystals, our DFT code and VASP agreed within 0.05 eV on a centre and 1 point on a share nine times in ten, but another choice of orbitals often changes a share by 10 to 60% of itself, and typically moves a centre by 0.1 eV, or by 0.3 for an early metal's d and 0.7 for a metal's p."}, "notes": ["Our DFT code projects the states on free atoms' orbitals, made orthogonal by Löwdin's method, and our own script averages over energy, so counts and shares are approximate.", "A shell's centre is the mean energy of the middle 80% of its filled states, over all its element's atoms, and its marks are the means around their 10% and 90% points. Its count includes its share of the bonds, so a formally empty shell has one too.", "Energies are from the valence-band top, and states are counted down to −17 eV. A shell may have gaps between its marks, so its centre is a mean and needn't be a level. Weight in a distant band can pull a mark far out, and the centre too.", "The shares of the highest filled and the lowest empty state are means over any states that are degenerate with them. Those within 0.3 eV can differ, since a flatter band nearby can outweigh that state.", "The rest of the states lies in shells that aren't named, such as most elements' outer s, or in no orbital, as between the atoms. Most metals' empty p shells aren't projected on, so their neighbours' counts and shares take in part of that weight.", "These states are calculated without spin–orbit coupling, which would split Te 5p.", "The remaining notes are on the crystal's structure and ground state.", "r²SCAN can choose the wrong magnetic order, or give one to a crystal that really has none."], "caution": "The crystal's structure or ground state is in some doubt; see the notes after the results.", "values": {"filled_shells": {"Cr 3d": {"electrons_per_atom": 4.8, "centre_eV": -1.77, "lower_mark_eV": -3.9, "upper_mark_eV": -0.9}, "As 4s": {"electrons_per_atom": 1.7, "centre_eV": -10.29, "lower_mark_eV": -12.3, "upper_mark_eV": -6.9}, "As 4p": {"electrons_per_atom": 3.7, "centre_eV": -2.39, "lower_mark_eV": -5.4, "upper_mark_eV": -0.7}, "Te 5s": {"electrons_per_atom": 1.8, "centre_eV": -11.24, "lower_mark_eV": -12.7, "upper_mark_eV": -7.6}, "Te 5p": {"electrons_per_atom": 4.2, "centre_eV": -2.94, "lower_mark_eV": -5.7, "upper_mark_eV": -0.8}}, "shares_within_0.3_eV_of_the_valence_band_top_percent": {"As 4p": 39, "Te 5p": 38, "Cr 3d": 16, "Te 5s": 1, "As 4s": 1, "the rest": 5}, "shares_within_0.3_eV_of_the_conduction_band_bottom_percent": {"Cr 3d": 60, "Te 5p": 13, "As 4p": 11, "As 4s": 8, "Te 5s": 5, "the rest": 3}, "shares_of_the_highest_filled_state_percent": {"Te 5p": 43, "As 4p": 38, "Cr 3d": 12, "the rest": 6}, "shares_of_the_lowest_empty_state_percent": {"Cr 3d": 66, "Te 5p": 14, "As 4s": 9, "Te 5s": 4, "As 4p": 3, "the rest": 4}, "other_spins_edge_below_the_valence_band_top_eV": 0.16, "other_spins_edge_above_the_conduction_band_bottom_eV": 0.54, "top_and_bottom_have_opposite_spins": false}, "structure": {"cell": {"a": 6.395, "b": 6.403, "c": 6.397}, "sites": [["Cr", "4a", 0.0135, 0.2297, 0], ["As", "4a", 0.122, 0.1236, 0.3723], ["Te", "4a", 0.1136, 0.6401, 0.1087]], "relaxed_in": "r²SCAN", "starting_structure": "a calculated one from the Alexandria database"}, "ground_state": {"method": "r²SCAN", "program": "our DFT code", "energy_above_hull_meV_per_atom": 6, "magnetic_order": "ferromagnetic"}, "notes_on_the_results": {"notes": ["The remaining notes are on the crystal's structure and ground state.", "Without a U, the gap in r²SCAN of a compound with moments on an open d shell can be several times too narrow."]}, "run_times": {"this_property": ["Our DFT code, r²SCAN single point with density of states (12 atoms, 5×5×5 k-mesh, 9×9×9 k-mesh for the density of states, spin-polarised): 80 s on 16 vCPUs (AMD EPYC)."]}}